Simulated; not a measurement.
{"formula": "VIr", "space_group": "Cmmm", "property": "relaxed structure and ground state", "method": {"name": "r²SCAN+rVV10", "program": "dft", "spin_orbit_shift_from": {"band gap": "r²SCAN+rVV10+SOC", "formation energy": "r²SCAN+rVV10+SOC"}, "in_general": "The crystal is relaxed with density functional theory in a plane-wave PAW code, using r²SCAN+rVV10, with spin. That is r²SCAN, a meta-GGA functional, with the nonlocal rVV10 term for dispersion forces. DFT starts from a learned potential's guess (PET-MAD or PET-OMat) where that lies near the starting structure, and from the starting structure too where the guess goes far. A few collinear magnetic orders are tried wherever a moment survives, and the relaxation keeps the starting symmetry unless such an order lowers it. All this is at 0 K, for perfectly ordered crystals, without zero-point energy, spin–orbit coupling or a Hubbard U."}, "values": {"volume_Å3_per_atom": 13.46, "density_g_per_cm3": 15.0, "formation_energy_eV_per_atom": -0.599, "cohesive_energy_eV_per_atom": 6.86, "band_gap_eV": 0.0, "formation_energy_with_spin_orbit_eV_per_atom": -0.594, "band_gap_with_spin_orbit_eV": 0.0, "magnetic_order": "none"}, "structure": {"cell": {"a": 5.729, "b": 6.707, "c": 2.803}, "sites": [["V", "4g", 0.203, 0, 0], ["Ir", "4j", 0, 0.2835, 0.5]], "relaxed_in": "r²SCAN+rVV10", "starting_structure": "a measured one from the Crystallography Open Database", "before_relaxation": {"space_group": "Cmmm", "cell": {"a": 5.791, "b": 6.756, "c": 2.796}, "sites": [["V", "4g", 0.22, 0, 0], ["Ir", "4j", 0, 0.28, 0.5]]}}, "measured": ["Measured at an unlisted temperature: a = 5.791 Å, b = 6.756 Å and c = 2.796 Å (Giessen and Grant, Acta Crystallographica 18, 1080, 1965; COD 2310206). The relaxed volume is 1.5% smaller. In the measured cell, the relaxed fractional coordinates put every atom within 0.10 Å of its measured place."], "notes_on_the_results": {"notes": ["Relaxed VIr: space group Cmmm, 4 atoms in the primitive cell, 13.46 Å³ per atom, 15.00 g/cm³", "Neighbours: V has 3 V (1 at 2.33 and 2 at 2.80 Å) and 8 Ir (4 at 2.63 and 4 at 2.64 Å). Ir has 8 V (4 at 2.63 and 4 at 2.64 Å) and 5 Ir (2 at 2.80 and 3 at 2.90 Å).", "Formation energy: −0.599 eV per atom, from bcc V (space group Im-3m) and fcc Ir (space group Fm-3m).", "Cohesive energy: 6.86 eV per atom, from free atoms. The elements' own are V 4.93, Ir 7.60. The calculated values leave out spin–orbit coupling.", "Magnetism: no moments. No lower state came from starting with parallel or opposed spins.", "Band gap (r²SCAN+rVV10): none, so it is a metal. The density of states at the Fermi level, averaged over about 0.1 eV, is 0.45 per eV per atom.", "In r²SCAN+rVV10 it is a metal with spin–orbit coupling and without it. The coupling raises the density of states at the Fermi level by 0.02 per eV per atom, to 0.47.", "In r²SCAN+rVV10 the coupling raises the formation energy by 0.005 eV per atom, to −0.594."]}, "run_times": {"this_calculation": ["r²SCAN+rVV10 single point, 11 runs: from 4 s (4 atoms, 576 k-points, light settings) to 27 s (8 atoms, 288 k-points, spin-polarised, light settings) on 4 vCPUs (AMD EPYC), summing to 2.6 min.", "r²SCAN+rVV10 relaxation (4 atoms, 686 k-points, 7 steps): 14 s on 4 vCPUs (AMD EPYC).", "r²SCAN+rVV10 relaxation (4 atoms, 4,056 k-points, 6 steps): 15 s on 16 vCPUs (Intel Xeon).", "r²SCAN+rVV10 single point with band energies (4 atoms, 784 k-points, bands at 611 k-points): 5 s on 16 vCPUs (AMD EPYC).", "r²SCAN+rVV10 single point with density of states (4 atoms, 2,662 k-points): 5 s on 16 vCPUs (AMD EPYC).", "r²SCAN+rVV10+SOC single point with density of states (4 atoms, 2,662 k-points): 17 s on 16 vCPUs (AMD EPYC).", "Together these used 22 vCPU-minutes."]}}